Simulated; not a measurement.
{"conductor": "Ir (fcc)", "boundary": "Σ5 (001) twist boundary", "disorientation_deg": 36.9, "guest": "C", "series": ["The resistance that guests add to the Σ5 (001) twist boundary of Ir (fcc)", "The resistance that C adds to conductors' grain boundaries"], "method": "Landauer transmission at zero bias between two semi-infinite perfect crystals, from plane-wave PAW DFT in our DFT code, in r²SCAN, PBEsol, LAK (the meta-GGA of Lebeda, Aschebrock and Kümmel) and PBEsol+SOC (with spin–orbit coupling), all on one structure. The junction's potential comes from a slab of 141 atoms, with about 15 Å or more of each crystal, k-points that span 38 Å or more, a Gaussian smearing of 0.1 eV and no search for lower electronic states. Each crystal's potential comes from a bulk run of its own. The plane waves fade out smoothly around 570 eV in r²SCAN, 390 eV in PBEsol, 570 eV in LAK and 390 eV in PBEsol+SOC. The conductance per area, G, is averaged over the electrons' energies at 300 K, with the atoms at rest, and is summed over 712 inequivalent k-points in r²SCAN, which the program refined. With G₁ and G₂ the perfect crystals' ballistic conductances, the specific resistance is 1/G − (1/G₁ + 1/G₂)/2, a formula that takes the arriving electrons' directions to be randomised. 1 fΩ m² is 10⁻¹⁵ Ω m². Those sizes and methods are of the cell with 2.71 guests per nm². The clean boundary has the same cutoffs, in its own repeat.", "structure_found_by": "The clean boundary is flat, ordered and at 0 K. 1,067 trials on interatomic potentials, ranked by the learned potential PET-MAD, proposed its forms. r²SCAN relaxed the best in a periodic bicrystal, whose boundaries are about 14 Å apart, and this is the lowest that ended soundly, or the simplest that ties with it. It was then set between two perfect crystals at r²SCAN's lattice, which were held at the offset of that bicrystal's grains, and r²SCAN relaxed the 23 Å between them again, in a slab with about 7 Å or more of each. At 1.35 guests per nm², a learned potential proposed the guest's sites, r²SCAN relaxed 13 of them, and the lowest sound one was taken. Each denser cell starts from that site in a smaller repeat, with no new search, so it needn't be the lowest form at its coverage, and whether it would form wasn't calculated. Every cell was relaxed as a bicrystal with guests at one of its two boundaries, whose grains could part and slide, and then between perfect crystals as the clean one was. The guests are an ordered array, and not a random one. The dilute guest had no moment over 0.1 μB, so no cell has spin.", "tests": "On 15 ordered grain boundaries in 11 conductors, 25 Å of each crystal in the slab changed the resistance by at most 0.5%. Relaxing a region about 10 Å thicker around each of those boundaries changed its resistance by at most 2%. As a second code, SIESTA with TBtrans repeated 200 of our smaller ordered boundaries in PBEsol, on the same structures and by the same formula. Of those, 95 had a guest, and 183 were drawn at random. It gave no result on 2 more. Our DFT code's whole resistance differed from SIESTA's by a median 1.3%, and by at most 20%. In seven null tests, in which the guest was the host's own atom in a shaken supercell, the resistance came within 1.5% of the clean boundary's, and our margin for a real change is twice that. Without the refined run, what the guests add in the main method moved by a median 0.2% of the clean boundary's resistance, and by at most 3%, in 51 cells of 19 cases. A null test at copper's coherent twin was then 3.6% off, so without that run the margin is 7% at a boundary that reflects under a tenth.", "lab_check": "We found no usable measurement of what a known amount of an impurity adds to a boundary's resistance. On elemental metals' clean boundaries this method missed its lab check, as in earlier studies, since real polycrystals resisted up to several times as much.", "the_dilute_site": {"about": "In r²SCAN and RPBE, on r²SCAN's structures, scaled to each method's lattice, at a fixed length and at 0 K. A negative energy favours the boundary over the guest's lowest site in the bulk. No such energy is given in PBEsol, where another form or spin state of the guest at this boundary lies over 0.05 eV below this one. In 20 tests, twice the area moved such an energy by about 0.04 eV on average (3 to 6% of the mean size), and by 0.2 eV at most. The lab check above isn't of these energies.", "sort": "an added atom", "distance_from_the_boundary's_plane_A": 0.0, "segregation_energy_eV": {"r²SCAN": -1.21, "RPBE": -1.03}}, "by_coverage": [{"guests_per_nm2": 1.35, "guests'_spacing_along_their_rows_and_between_those_A": [8.6, 8.6], "doubts": ["Some of these results are doubtful; see the notes after them."], "results": {"r²SCAN": {"specific_resistance_fOhm_m2": 0.605, "conductance_per_fOhm_m2": 0.9108, "perfect_crystal's_ballistic_conductance_per_fOhm_m2": 2.03, "percent_of_channels_reflected": 55.1, "percent_that_must_reflect_for_want_of_a_channel_at_the_same_wavevector_of_this_cell": 3.0, "program's_estimate_of_the_k_sum's_error_in_the_conductance_percent": 0.7}, "PBEsol": {"specific_resistance_fOhm_m2": 0.597, "conductance_per_fOhm_m2": 0.9197, "perfect_crystal's_ballistic_conductance_per_fOhm_m2": 2.04, "percent_of_channels_reflected": 54.9, "percent_that_must_reflect_for_want_of_a_channel_at_the_same_wavevector_of_this_cell": 3.0, "program's_estimate_of_the_k_sum's_error_in_the_conductance_percent": 0.7}, "LAK": {"specific_resistance_fOhm_m2": 0.627, "conductance_per_fOhm_m2": 0.8854, "perfect_crystal's_ballistic_conductance_per_fOhm_m2": 1.99, "percent_of_channels_reflected": 55.5, "percent_that_must_reflect_for_want_of_a_channel_at_the_same_wavevector_of_this_cell": 3.0, "program's_estimate_of_the_k_sum's_error_in_the_conductance_percent": 0.7}, "PBEsol+SOC": {"specific_resistance_fOhm_m2": 0.613, "conductance_per_fOhm_m2": 0.8825, "perfect_crystal's_ballistic_conductance_per_fOhm_m2": 1.92, "percent_of_channels_reflected": 54.1, "percent_that_must_reflect_for_want_of_a_channel_at_the_same_wavevector_of_this_cell": 4.0, "program's_estimate_of_the_k_sum's_error_in_the_conductance_percent": 0.5}}, "clean_boundary's_specific_resistance_fOhm_m2": {"r²SCAN": 0.604, "PBEsol": 0.601, "LAK": 0.623, "PBEsol+SOC": 0.612}, "added_resistance_fOhm_m2": {"r²SCAN": 0.001, "PBEsol": -0.003, "LAK": 0.004, "PBEsol+SOC": 0.001}, "added_as_percent_of_the_clean": {"r²SCAN": 0, "PBEsol": -1, "LAK": 1, "PBEsol+SOC": 0}, "agreement": "The change is within our margin of 3% in every method.", "in_r²SCAN": {"guest's_neighbours_within_1.25_times_its_shortest_bonds_A": {"Ir": [1.93, 1.93, 1.93, 1.93]}, "widening_over_the_clean_boundary_A": 0.06, "grains'_slide_from_the_start_A": 0.01, "largest_change_in_a_distance_under_3.5_A_from_the_start_A": 0.02, "guest's_Bader_charge_e": -0.52}, "notes_on_the_results": {"doubts": ["In r²SCAN and PBEsol and LAK and PBEsol+SOC this cell or the clean one lacks the second, refined self-consistent run, so their difference is less sure."]}}, {"guests_per_nm2": 2.71, "guests'_spacing_along_their_rows_and_between_those_A": [6.1, 6.1], "doubts": ["Some of these results are doubtful; see the notes after them."], "results": {"r²SCAN": {"specific_resistance_fOhm_m2": 0.586, "conductance_per_fOhm_m2": 0.9262, "perfect_crystal's_ballistic_conductance_per_fOhm_m2": 2.03, "percent_of_channels_reflected": 54.3, "percent_that_must_reflect_for_want_of_a_channel_at_the_same_wavevector_of_this_cell": 6.0, "program's_estimate_of_the_k_sum's_error_in_the_conductance_percent": 0.6}, "PBEsol": {"specific_resistance_fOhm_m2": 0.577, "conductance_per_fOhm_m2": 0.9369, "perfect_crystal's_ballistic_conductance_per_fOhm_m2": 2.04, "percent_of_channels_reflected": 54.1, "percent_that_must_reflect_for_want_of_a_channel_at_the_same_wavevector_of_this_cell": 6.0, "program's_estimate_of_the_k_sum's_error_in_the_conductance_percent": 0.5}, "LAK": {"specific_resistance_fOhm_m2": 0.61, "conductance_per_fOhm_m2": 0.8995, "perfect_crystal's_ballistic_conductance_per_fOhm_m2": 1.99, "percent_of_channels_reflected": 54.8, "percent_that_must_reflect_for_want_of_a_channel_at_the_same_wavevector_of_this_cell": 7.0, "program's_estimate_of_the_k_sum's_error_in_the_conductance_percent": 0.7}, "PBEsol+SOC": {"specific_resistance_fOhm_m2": 0.602, "conductance_per_fOhm_m2": 0.8909, "perfect_crystal's_ballistic_conductance_per_fOhm_m2": 1.92, "percent_of_channels_reflected": 53.7, "percent_that_must_reflect_for_want_of_a_channel_at_the_same_wavevector_of_this_cell": 6.0, "program's_estimate_of_the_k_sum's_error_in_the_conductance_percent": 0.6}}, "clean_boundary's_specific_resistance_fOhm_m2": {"r²SCAN": 0.604, "PBEsol": 0.601, "LAK": 0.623, "PBEsol+SOC": 0.612}, "added_resistance_fOhm_m2": {"r²SCAN": -0.018, "PBEsol": -0.024, "LAK": -0.014, "PBEsol+SOC": -0.01}, "added_as_percent_of_the_clean": {"r²SCAN": -3, "PBEsol": -4, "LAK": -2, "PBEsol+SOC": -2}, "agreement": "The change is within our margin of 3% in some of the methods.", "in_r²SCAN": {"guest's_neighbours_within_1.25_times_its_shortest_bonds_A": {"Ir": [1.93, 1.93, 1.93, 1.93]}, "widening_over_the_clean_boundary_A": 0.13, "grains'_slide_from_the_start_A": 0.0, "largest_change_in_a_distance_under_3.5_A_from_the_start_A": 0.08, "guest's_Bader_charge_e": -0.51}, "notes_on_the_results": {"doubts": ["In r²SCAN and PBEsol and LAK and PBEsol+SOC this cell or the clean one lacks the second, refined self-consistent run, so their difference is less sure."]}}], "the_boundary": {"about": "In r²SCAN, for the clean boundary in the periodic bicrystal. A bond joins atoms within 3.28 Å. An atom is disturbed if its neighbours lie, as a root mean square, over a tenth of the shortest bond from their places in either grain.", "lattice_constants_A": [3.845, 3.845, 3.845], "energy_J_m2": 1.34, "excess_volume_A3_per_A2": 0.26, "repeat's_area_A2": 37.0, "the_boundary's_plane_is": "no mirror or glide plane", "disturbed_atoms_per_nm2": 27.1, "net_bonds_missing_per_nm2": 21.6, "shortest_distances_A": {"bicrystal": {"Ir–Ir": 2.5}, "bulk": {"Ir–Ir": 2.72}}}, "structure_at_2.71_guests_per_nm2": {"guest's_place_among_the_atoms_between_counted_from_0": 30, "repeat_in_the_plane_A": [[6.0794, 0.0, 0.0], [0.0, 6.0794, 0.0]], "lower_crystal": {"fills_the_heights_below_A": 2.058, "vectors_A": [[-1.2159, 2.4318, 0.0], [-2.4318, -1.2159, 0.0], [1.8238, -0.6079, 1.9225]], "atoms_A": [["Ir", 5.475, 4.26, 6.864]]}, "atoms_between_A": [["Ir", 1.827, 5.477, 3.019], ["Ir", 5.476, 4.26, 3.016], ["Ir", 3.043, 3.044, 3.016], ["Ir", 0.611, 1.828, 3.016], ["Ir", 4.259, 0.611, 3.019], ["Ir", 3.652, 4.867, 4.934], ["Ir", 1.219, 3.654, 4.936], ["Ir", 4.868, 2.434, 4.936], ["Ir", 2.435, 1.22, 4.934], ["Ir", 0.004, 0.004, 4.937], ["Ir", 1.823, 5.468, 6.862], ["Ir", 4.264, 0.619, 6.862], ["Ir", 0.619, 1.828, 6.866], ["Ir", 3.044, 3.044, 6.856], ["Ir", 5.468, 4.259, 6.866], ["Ir", 1.225, 3.646, 8.78], ["Ir", 4.863, 2.441, 8.779], ["Ir", 3.654, 4.888, 8.785], ["Ir", 2.433, 1.199, 8.785], ["Ir", 0.004, 0.004, 8.8], ["Ir", 3.044, 3.044, 10.663], ["Ir", 5.491, 4.263, 10.716], ["Ir", 0.597, 1.824, 10.716], ["Ir", 4.284, 0.609, 10.721], ["Ir", 1.803, 5.478, 10.721], ["Ir", 2.423, 1.365, 12.57], ["Ir", 3.665, 4.722, 12.57], ["Ir", 4.871, 2.437, 12.586], ["Ir", 1.217, 3.651, 12.587], ["Ir", 0.004, 0.004, 12.871], ["C", 3.043, 0.004, 13.787], ["Ir", 3.043, 3.044, 14.703], ["Ir", 0.61, 4.256, 14.987], ["Ir", 5.476, 1.831, 14.987], ["Ir", 1.682, 0.625, 15.003], ["Ir", 4.404, 5.463, 15.003], ["Ir", 2.438, 4.843, 16.853], ["Ir", 3.648, 1.244, 16.853], ["Ir", 4.863, 3.636, 16.858], ["Ir", 1.222, 2.451, 16.858], ["Ir", 0.003, 0.004, 16.911], ["Ir", 3.043, 3.043, 18.774], ["Ir", 4.238, 5.473, 18.788], ["Ir", 0.605, 4.264, 18.794], ["Ir", 5.48, 1.822, 18.794], ["Ir", 1.848, 0.614, 18.788], ["Ir", 4.867, 3.658, 20.708], ["Ir", 1.218, 2.428, 20.708], ["Ir", 2.428, 4.862, 20.712], ["Ir", 3.658, 1.224, 20.712], ["Ir", 0.003, 0.003, 20.718], ["Ir", 0.613, 4.257, 22.638], ["Ir", 5.473, 1.828, 22.638], ["Ir", 4.259, 5.474, 22.64], ["Ir", 3.043, 3.043, 22.636], ["Ir", 1.827, 0.611, 22.64], ["Ir", 2.437, 4.866, 24.554], ["Ir", 1.219, 2.435, 24.558], ["Ir", 0.003, 0.002, 24.558], ["Ir", 4.867, 3.649, 24.558], ["Ir", 3.649, 1.218, 24.554]], "upper_crystal": {"fills_the_heights_above_A": 25.516, "vectors_A": [[-2.4318, 1.2159, 0.0], [-1.2159, -2.4318, 0.0], [1.8238, 0.6079, 1.9225]], "atoms_A": [["Ir", 4.867, 3.65, 20.71]]}}, "run_times": ["r²SCAN relaxation between two leads, in our DFT code (100 atoms): 26 s on one H200.", "r²SCAN relaxation of a bicrystal and its third vector, in our DFT code (141 atoms): 26 s on one H100.", "r²SCAN relaxation of a bicrystal and its third vector, in our DFT code (140 atoms): 241 s on 32 vCPUs (Intel Xeon).", "r²SCAN relaxation between two leads, in our DFT code (201 atoms): 54 s on one H100.", "r²SCAN transmission in our DFT code, 3 runs (140 to 281 atoms): 175 to 546 s each on one H100.", "PBEsol transmission in our DFT code, 3 runs (140 to 281 atoms): 131 to 366 s each on one H100.", "LAK transmission in our DFT code, 3 runs (140 to 281 atoms): 201 to 616 s each on one H100.", "transmission in our DFT code, with no result as it ran out of memory: 166 s on one H100.", "PBEsol+SOC transmission in our DFT code, in which at least one calculation stopped for want of memory: 3 s on 32 vCPUs (AMD EPYC).", "PBEsol+SOC transmission in our DFT code, 3 runs (140 to 281 atoms): 629 to 3,177 s each on one H100.", "r²SCAN relaxation of a bicrystal and its third vector, in our DFT code, 2 runs (70 to 71 atoms): 140 to 239 s each on 16 vCPUs (Intel Xeon 6975P-C).", "r²SCAN relaxation between two leads, in our DFT code (101 atoms): 361 s on 32 vCPUs (AMD EPYC)."]}